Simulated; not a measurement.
{"formula": "MnF3·3H2O", "space_group": "P2_1/c", "property": "Bader charges", "method": {"name": "r²SCAN+U+rVV10 (U = 1.7 eV on Mn), with Bader's analysis of the density", "program": "our DFT code", "known_error": "In our tests on over 100 crystals, our DFT code's and VASP's mean charges of an element differed by 0.01 e in the median, and by about 0.3 e at most, in perchlorates, where our DFT code's match a calculation with all the electrons."}, "notes": ["A Bader charge is not an oxidation state: in a salt it's usually smaller, and in an alloy it also counts how the atoms share the space.", "Our own script averages the atoms' charges, and gives any maximum of the density on a bond between two like atoms of a non-metal or metalloid to those atoms.", "The remaining notes are on the crystal's structure and ground state.", "In our tests on oxides, the gap in r²SCAN with a U missed measured ones by 0.5 eV on average, and was about as often too wide as too narrow.", "r²SCAN+U+rVV10 can choose the wrong magnetic order, or give one to a crystal that really has none."], "caution": "The crystal's structure or ground state is in some doubt; see the notes after the results.", "values": {"mean_charges_e": {"Mn": 2.02, "O": -1.26, "H": 0.65, "F": -0.73}, "mean_basin_volumes_Å3": {"Mn": 7.7, "O": 18.3, "H": 1.6, "F": 15.6}}, "structure": {"cell": {"a": 8.271, "b": 9.441, "c": 6.194, "beta": 95.83}, "sites": [["Mn", "2a", 0, 0, 0], ["Mn", "2d", 0.5, 0, 0.5], ["O", "4e", 0.0156, 0.1011, 0.304], ["O", "4e", 0.2115, 0.0945, 0.9375], ["O", "4e", 0.3819, 0.7019, 0.908], ["H", "4e", 0.0219, 0.698, 0.1772], ["H", "4e", 0.1176, 0.0894, 0.3976], ["H", "4e", 0.2455, 0.0796, 0.791], ["H", "4e", 0.3072, 0.0766, 0.0421], ["H", "4e", 0.2899, 0.6877, 0.7993], ["H", "4e", 0.4412, 0.7829, 0.8575], ["F", "4e", 0.111, 0.6459, 0.6365], ["F", "4e", 0.2958, 0.0695, 0.5471], ["F", "4e", 0.4686, 0.0623, 0.2141]], "relaxed_in": "r²SCAN+U+rVV10 (U = 1.7 eV on Mn)", "starting_structure": "a measured one from the Crystallography Open Database"}, "ground_state": {"method": "r²SCAN+U+rVV10", "program": "our DFT code", "energy_above_hull_meV_per_atom": 0, "magnetic_order": "ferromagnetic", "kind_of_order_is_decided_in_this_method": false}, "notes_on_the_results": {"notes": ["The remaining notes are on the crystal's structure and ground state.", "Its volume ends 6% smaller than in the measured structure from which it began. The calculation leaves out thermal and zero-point expansion.", "The magnetic order is undecided, since the lowest states are too close to rank with confidence."]}, "run_times": {"this_property": ["Our DFT code, r²SCAN+U+rVV10 single point with Bader charges (52 atoms, 80 k-points, spin-polarised): 59 s on 16 vCPUs (AMD EPYC)."]}}